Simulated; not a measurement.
{"fragment": "N2H4", "formula": "H4N2", "covered_by": "C6H6*, 2 in the cell, or 1.1 a nm²", "abbreviations": {"C6H6": "benzene, C6H6"}, "face": "Mo(110)", "about": "Part of a network of reactions for the thermal atomic layer deposition of Mo on itself. The slab was cut from the crystal at rev-vdW-DF2's lattice (a = 3.149 Å), and is 6.7 Å thick, with its lowest 50% of atoms held. In rev-vdW-DF2's tests of this slab with Cl, CO and an adatom, a finer k-mesh than the energies' moved an energy of adsorption by up to 0.03 eV (1.5%), a wider cell (where the site was the same) by 0.02 eV (0.8%), and more held layers by 0.02 eV (0.9%), where the percentages are of those energies' mean size. ", "method": "Plane-wave PAW DFT in our DFT code. rev-vdW-DF2 made the structures and vibrations, from starts that learned potentials proposed, and r²SCAN+rVV10, optB88-vdW and RPBE are single points on those structures. optB88-vdW is close kin to rev-vdW-DF2, so their agreement shows little. RPBE has no dispersion, so it binds large fragments too weakly, to the slab and to each other. A star marks what is adsorbed. Energies are electronic, with no zero-point energy unless they say so. PET-MAD ran with D3 dispersion. The slab is Mo100, with its lowest 50 atoms held, in a cell of 1.75 nm² by 22.5 Å, with a dipole correction. Its k-mesh is 2×2 shifted for structures and 3×3 for energies, which are extrapolated from a Gaussian smearing of 0.2 eV. Each energy had a search for lower electronic states. rev-vdW-DF2's also tested for a magnet, and the other methods have spin only where it found one. In a bond or a structure the slab's atoms are marked (s) and the layer's (l), and z is from the slab's highest atom under the layer alone. Atoms count as bonded within 1.22 times the sum of their covalent radii plus 0.1 Å, and hollows of different stacking aren't told apart. Wavenumbers are with the slab held still, so by the reduced mass the stretch of a bond to one of its atoms is too low, by up to about half where that atom is much the lighter. The layer is held still too, so the stretch of a heavy atom's bond to one of its light atoms can be several times too low. The layer's copies are spectators, and whatever the equation names is added to them. Every structure has that same count, which stay whole on the slab but are arranged anew, and its energy is taken against the layer alone, as its own search arranged it, which needn't be the lowest way. What is added can squeeze the spectators into the rest of a small cell, which can cost more than on a wide face at this coverage. Only a metal atom that is added, bare or in a complex, may bond to spectators, and not if one of its ligands is their like. Any other bond to one counts as another species, and so as another step. Whether such a layer would form, or last at a process's temperature, isn't tested here.", "the_layer_alone_in_rev-vdW-DF2": {"copies_by_their_bonds": {"C to 1 Mo (×3); C to 2 Mo (×2); C to 3 Mo": 2}}, "known_errors": ["Against 9 binding energies of H, O and small molecules on Ru, Rh and Ir, derived from measurements, the mean absolute error was 0.33 eV (29% of the mean size) in rev-vdW-DF2, 0.49 (43%) in r²SCAN+rVV10, 0.33 (29%) in optB88-vdW and 0.29 (25%) in RPBE. In rev-vdW-DF2, all of them were too strong. RPBE's error is mostly that of NH₃ and two alkanes, which it binds too weakly or not at all. In rev-vdW-DF2, 7 differences between them of over 0.2 eV (0.61 on average) were 25% off, and 100% had the right sign. So rev-vdW-DF2 missed our pass mark (0.2 eV and 25%, with differences under 50% off and 85% right in sign). Trends between faces are barely tested. No measured case had a halogen, a precursor or a large ligand, or was on Mo or a compound.", "That check is of clean faces. Among spectators only two values were checked, water's binding among O on Ru and CO's barrier to burning among O on Rh (with 0.44 of a layer, against the measured 0.5), and the mean absolute error was 0.18 eV (20% of the mean size) in rev-vdW-DF2, 0.33 (37%) in r²SCAN+rVV10, 0.18 (21%) in optB88-vdW and 0.27 (30%) in RPBE. These are too few for a pass.", "A lower arrangement may exist. A fragment that is no step's reactant has seldom had such a start.", "Of 161 random states and tops on covered faces, a search twice as long from another seed found one lower by over 0.1 eV for 29 (18%), by 1.12 eV at most, and only a higher one for 25. It found one for 1 of the 2 that had none.", "In 14 random cases with no spin in the narrower cells, VASP's r²SCAN+rVV10 gave the saddles' heights over their two ends within 0.008 eV of this program's on average (1.0% of their mean size), and 0.04 eV at worst."], "search": "The learned potential PET-MAD relaxed 73 starts, and then 32 changes to the lowest. Another learned potential relaxed the lowest again. DFT relaxed 4 of the proposed structures.", "reaction": "N2H4(g) → N2H4*", "its_energy_eV": {"covered": {"rev-vdW-DF2": -1.51, "r²SCAN+rVV10": -1.62, "optB88-vdW": -1.49, "RPBE": -0.63, "range": "0.99 eV, 75% of their mean size (0.13 eV without RPBE)", "signs": "agree"}, "clean": {"rev-vdW-DF2": -1.73, "r²SCAN+rVV10": -1.88, "optB88-vdW": -1.71, "RPBE": -0.91}}, "rise_from_the_clean_face_eV": {"rev-vdW-DF2": 0.22, "r²SCAN+rVV10": 0.26, "optB88-vdW": 0.22, "RPBE": 0.28, "range": "0.06 eV, 24% of their mean size (0.04 eV without RPBE)", "signs": "agree"}, "in_rev-vdW-DF2": {"bonded": "N to 1 Mo (×2)", "bonded_on_the_clean_face": "N to 1 Mo (×2)", "bonds_to_the_slab_Å": {"N1–Mo(s)": [2.29], "N4–Mo(s)": [2.29]}, "own_bonds_Å": {"N1–H2": 1.03, "N1–H3": 1.03, "N1–N4": 1.47, "N4–H5": 1.03, "N4–H6": 1.03}, "bader_charge_e": -0.0, "bader_charges_e": {"N1": -0.74, "H2": 0.37, "H3": 0.37, "N4": -0.74, "H5": 0.37, "H6": 0.37}, "work_function_eV": {"the_layer_alone": 4.02, "with_it": 3.49}, "wavenumbers_cm-1": "116 147 169 298 361 458 484 868 1022 1045 1144 1311 1519 1525 3222 3231 3320 3326", "to_the_nearest_spectators_Å": ["H2–H(l) 3.23", "H6–H(l) 3.67"], "structure_Å": "N1 0.00 0.00 2.13; H2 0.64 -0.32 2.86; H3 -0.94 -0.38 2.31; N4 -0.12 1.46 2.12; H5 -0.79 1.79 2.83; H6 0.81 1.84 2.34; Mo(s) 0.49 -0.57 -0.04; Mo(s) -0.53 2.03 -0.05; H(l) 1.56 -3.32 2.12; H(l) 3.21 4.61 2.59"}, "notes": ["Some of the clean face's values are from a cell of another width."], "run_times": ["a search for a fragment's layers with the learned potential PET-MAD (172 atoms): 2,164 s on 16 vCPUs (Intel Xeon).", "anneals by molecular dynamics, and relaxations with a learned potential, and not DFT (124 atoms): 101 s on one shared H100.", "relaxations with a learned potential, and not DFT, 2 runs (124 to 130 atoms): 2 s each on one shared H100.", "rev-vdW-DF2 relaxation of a slab in our DFT code, 8 runs (124 to 130 atoms): 256 to 495 s each on 16 vCPUs (AMD EPYC, Intel Xeon).", "rev-vdW-DF2 single point on a slab in our DFT code, with a search for lower electronic states, 4 runs (124 to 130 atoms): 50 to 909 s each on 16 vCPUs (AMD EPYC).", "a search for a fragment's poses with the learned potential PET-MAD (106 atoms): 119 s on 16 vCPUs (AMD EPYC).", "a search for a fragment's poses among spectators with the learned potential PET-MAD (130 atoms): 373 s on 16 vCPUs (AMD EPYC).", "r²SCAN+rVV10 single point on a slab in our DFT code, with a search for lower electronic states, 2 runs (124 to 130 atoms): 236 to 501 s each on 16 vCPUs (AMD EPYC).", "optB88-vdW single point on a slab in our DFT code, with a search for lower electronic states, 2 runs (124 to 130 atoms): 100 to 175 s each on 16 vCPUs (AMD EPYC, Intel Xeon).", "RPBE single point on a slab in our DFT code, with a search for lower electronic states, 2 runs (124 to 130 atoms): 72 to 91 s each on 16 vCPUs (AMD EPYC).", "rev-vdW-DF2 force constants of an adsorbate by finite differences in our DFT code (130 atoms): 2,781 s on 16 vCPUs (Intel Xeon)."]}